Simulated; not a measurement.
{"formula": "Cs2PuBr5Cl", "space_group": "Cm", "property": "Bader charges", "method": {"name": "r²SCAN+U (U = 1 eV on Pu), with Bader's analysis of the density", "program": "our DFT code", "known_error": "In our tests on over 100 crystals, our DFT code's and VASP's mean charges of an element differed by 0.01 e in the median, and by about 0.3 e at most, in perchlorates, where our DFT code's match a calculation with all the electrons."}, "notes": ["A Bader charge is not an oxidation state: in a salt it's usually smaller, and in an alloy it also counts how the atoms share the space.", "Our own script averages the atoms' charges, and gives any maximum of the density on a bond between two like atoms of a non-metal or metalloid to those atoms.", "The values leave out spin–orbit coupling.", "The remaining notes are on the crystal's structure and ground state.", "An order of f orbitals can distort a crystal far more here than it really does.", "r²SCAN+U can choose the wrong magnetic order, or give one to a crystal that really has none."], "caution": "The crystal's structure or ground state is in some doubt; see the notes after the results.", "values": {"mean_charges_e": {"Cs": 0.88, "Pu": 2.12, "Br": -0.64, "Cl": -0.68}, "mean_basin_volumes_Å3": {"Cs": 40.5, "Pu": 18.7, "Br": 40.9, "Cl": 36.2}}, "structure": {"cell": {"a": 13.516, "b": 7.815, "c": 7.933, "beta": 125.1}, "sites": [["Cs", "2a", 0, 0, 0], ["Cs", "2a", 0.498, 0, 0.4881], ["Pu", "2a", 0.2472, 0, 0.7392], ["Br", "2a", 0.4969, 0, 0.9995], ["Br", "4b", 0.2468, 0.2464, 0.9888], ["Br", "4b", 0.2518, 0.2475, 0.4949], ["Cl", "2a", 0.0133, 0, 0.4918]], "relaxed_in": "r²SCAN+U (U = 1 eV on Pu)", "starting_structure": "a calculated one from the Alexandria database"}, "ground_state": {"method": "r²SCAN+U", "program": "our DFT code", "energy_above_hull_meV_per_atom": 2, "magnetic_order": "antiferromagnetic", "kind_of_order_is_decided_in_this_method": false}, "notes_on_the_results": {"notes": ["The remaining notes are on the crystal's structure and ground state.", "The crystal's relaxation began in space group I4mm with 9 atoms in the primitive cell, and didn't keep that symmetry.", "The ground state's moments on plutonium are the spins alone, without the orbital moments that spin–orbit coupling brings. The real moments on plutonium, and their order, may be quite different, or they may vanish.", "The magnetic order is undecided, since the lowest states are too close to rank with confidence. The spins lie 7.8 Å or more apart and hardly couple, so they would be paramagnetic at all but the lowest temperatures.", "The gap depends on the order: in r²SCAN+U and on the same k-points, another state, with a net moment of 4.0 μB per formula unit, has a gap that is 0.08 eV narrower."]}, "run_times": {"this_property": ["Our DFT code, r²SCAN+U single point with Bader charges (18 atoms, 64 k-points, spin-polarised): 75 s on 16 vCPUs (Intel Xeon)."]}}